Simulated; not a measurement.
{"formula": "PbSn2Po3", "space_group": "Immm", "property": "band gap", "method": {"name": "HSE06, without phonons or spin–orbit coupling, but for the values that name the coupling", "program": "dft", "known_error": "In our tests HSE06 closed several narrow gaps, of up to 0.3 eV, and an optical one of 0.75 eV. A zero can also be false where the real crystal has a lower symmetry."}, "notes": ["The calculation keeps the crystal's symmetry, so it could miss a gap that needs orbitals or charges to order, or atoms to pair.", "The remaining notes are on the crystal's structure and ground state.", "Nearly all the compounds of Po from which the hull is built are copies of like elements' compounds, so a missing competing phase is likelier than usual."], "caution": "The crystal's structure or ground state is in some doubt; see the notes after the results.", "values": {"band_gap_eV": 0.0, "band_gap_with_spin_orbit_eV": 0.0}, "structure": {"cell": {"a": 4.608, "b": 6.53, "c": 13.835}, "sites": [["Pb", "2a", 0, 0, 0], ["Sn", "4i", 0, 0, 0.3349], ["Po", "2d", 0.5, 0, 0.5], ["Po", "4j", 0.5, 0, 0.1712]], "relaxed_in": "r²SCAN+rVV10", "starting_structure": "a guess, made by putting other elements into another crystal's structure, with its cell estimated from like compounds, by learned potentials and a fit to DFT's volumes"}, "ground_state": {"method": "r²SCAN+rVV10", "program": "dft", "energy_above_hull_meV_per_atom": 8, "band_gap_eV": 0.0, "band_gap_with_spin_orbit_eV": 0.0, "magnetic_order": "none"}, "notes_on_the_results": {"notes": ["The bands touch, cross or nearly do, so any gap is under 0.05 eV.", "The band edges aren't followed once the gap has closed, so how far the bands overlap or have crossed is unknown.", "When HSE06 is made self-consistent with spin–orbit coupling, any gap is still under 0.05 eV.", "The remaining notes are on the crystal's structure and ground state.", "The ground state's bands, in r²SCAN+rVV10, touch or overlap only slightly, and that functional can close a real gap."]}, "run_times": {"this_property": ["HSE06 single point with band energies (6 atoms, 72 k-points, bands at 8 k-points): 68 s on 16 vCPUs (Intel Xeon).", "HSE06+SOC single point with band energies (6 atoms, 72 k-points, bands at 2 k-points): 6.5 min on 32 vCPUs (Intel Xeon).", "Together these used 3.8 vCPU-hours."]}}